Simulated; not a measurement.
{"formula": "C", "space_group": "P6_3/mmc", "property": "dilute substitutional solute", "of": {"solute": "In"}, "method": {"name": "r²SCAN+rVV10 supercell, relaxed in a fixed cell and corrected for its strain", "program": "dft", "known_error": "In pure non-magnetic metals, plain r²SCAN missed 22 measured heats of solution by 0.13 eV on average and up to 0.5, 32 changes of volume by 0.6 Å³ and up to 3.8, with transition metals' the worst, and 18 bindings with a vacancy by 0.07 eV and up to 0.2, and all three heats at saturation were 0.3 to 0.7 eV too high."}, "notes": ["One atom of In took the place of one of C in a supercell of 80 atoms that repeats every 9.3 Å, and the atoms were relaxed in the fixed cell. Each of two unlike sites was calculated.", "No site between the atoms was calculated. Each relaxation kept its starting symmetry, so a lower form with less would have been missed. Zero-point motion and the entropy of vibrations are left out.", "An element's sites are numbered in the order in which the structure lists them."], "caution": "Some of these results are doubtful; see the notes after them.", "structure": {"cell": {"a": 2.455, "c": 6.679}, "sites": [["C", "2b", 0, 0, 0.25], ["C", "2c", "1/3", "2/3", 0.25]], "relaxed_in": "r²SCAN+rVV10", "starting_structure": "a measured one from the Crystallography Open Database"}, "values": {"replaces": "C", "site": ["C", "2b", 0, 0, 0.25], "heat_of_solution_from_its_element_eV": 9.57, "heat_of_solution_at_saturation_eV": 9.57, "change_of_volume_Å3_per_solute_atom": 9.3, "strongest_binding_with_a_neighbouring_vacancy_eV": 9.26}, "ground_state": {"method": "r²SCAN+rVV10", "program": "dft", "energy_above_hull_meV_per_atom": 0, "magnetic_order": "none"}, "notes_on_the_results": {"notes": ["Its heat of solution on C1 is 9.57 eV, counted from fcc In (space group Fm-3m). It would be 9.63 eV on C2. None of the compounds of In that were calculated would form first, so the heat at saturation is the same. The higher that is, the less dissolves.", "Relaxing moves the nearest atoms: 3 C by 0.01 to 0.26 Å outwards. By the cell's stress and the host's bulk modulus, each atom of In would swell the crystal by 9.3 Å³, or 107% of a mean atom's volume. For the fixed cell's strain, 0.07 eV has been taken off its energy there. For so large a misfit, larger cells changed the heats by up to 0.2 eV in our tests. No moment was put on the solute.", "Its binding energy with a vacancy of C2 at 1.42 Å is 9.26 eV, so they attract. There the In moves 0.70 Å towards the empty site, which is 49% of the way. That is counted from the solute and the vacancy in cells of their own, with every cell corrected for its strain.", "Only the neutral solute was calculated. The host's bands only touch or overlap slightly, so the real crystal may have a gap, and a charged solute may then cost less.", "The remaining notes are on the crystal's structure and ground state.", "The ground state's bands, in r²SCAN+rVV10, touch or overlap only slightly, and that functional can close a real gap."]}, "run_times": {"this_property": ["Choice of a supercell: 2 s on 16 vCPUs (Intel Xeon).", "r²SCAN+rVV10 single point, 8 runs: from 12 s (4 atoms, 4,800 k-points) to 3.4 min (79 atoms, 240 k-points) on 16 vCPUs (AMD EPYC), summing to 16 min.", "r²SCAN+rVV10 relaxation in a fixed cell, 8 runs (3×3×3 k-mesh): from 40 s (80 atoms, 8 steps) to 1.8 min (79 atoms, 19 steps) on 16 vCPUs (AMD EPYC), summing to 8.8 min.", "Together these used 6.6 vCPU-hours.", "Its runs, timed or not, include those on the perfect crystal, but not any shared ones behind its elements' energies and its competing phases."]}}